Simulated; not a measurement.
{"series": "dissociative adsorption, as the crystal changes (reaction: Ge₂H₆(g) → GeH₃* + GeH₃*; face: (001)-2×1; cover of the other sites: none; site: whichever two nearby dimer atoms give the lowest path; strain: strained by −1.5% in its plane)", "what_changes": "the crystal", "about": "These values are gathered from the members' own records, and the series may have further members that aren't given here. A pair of members is compared in the methods that have both. The methods disagree on it if two put it in opposite orders, each by more than any stated margin, and it's otherwise too close to tell if one is within that margin. Signs are counted likewise. A percentage is null where the mean size is within the margin. Agreement between methods doesn't show that they're right.", "quantities": [{"quantity": "the barrier from the lowest earlier minimum on the surface to the saddle, in eV", "methods_and_checks": ["Plane-wave PAW DFT on slabs in the DFT code, with no zero-point terms. A learned potential proposed the structures, r²SCAN+rVV10 converged them, and any other method is a single point on those. This sort of step missed our check against measurements. Against 3 measured activation energies of hydrides' and HCl's sticking on Si(001) and Ge(001), with zero-point terms added and the lowest of our mechanisms for each, r²SCAN+rVV10 was off by 0.33 eV on average (98% of their mean size), and too low in each. On the same structures the error was 0.26 eV (77%) in HSE06-D3(BJ), 0.21 eV (62%) in rev-vdW-DF2, 0.19 eV (57%) in RPBE. An apparent activation energy of sticking is only a rough measure of the saddle's energy from the gas. RPBE has no dispersion term, so can put a state that dispersion binds, as it does a large adsorbed molecule, far too high. The methods' agreement is therefore also counted without it."], "members": [{"member": "Ge, at whichever two nearby dimer atoms give the lowest path (bare Ge and bare Ge)", "note": "Its own record lists a doubt.", "r²SCAN+rVV10": 0.55, "HSE06-D3(BJ)": 0.53, "rev-vdW-DF2": 0.61, "RPBE": 0.86}, {"member": "Si, at whichever two nearby dimer atoms give the lowest path (bare Si and bare Si)", "note": "Its own record lists a doubt.", "r²SCAN+rVV10": 0.62, "HSE06-D3(BJ)": 0.55, "rev-vdW-DF2": 0.6, "RPBE": 0.82}], "agreement": {"margin": 0.03, "all methods but RPBE": {"on_each_member's_sign": {"agree": 2, "disagree": 0}, "on_each_pair's_order": {"agree": 0, "disagree": 0, "too_close_to_tell": 1}}, "all methods": {"on_each_member's_sign": {"agree": 2, "disagree": 0}, "on_each_pair's_order": {"agree": 0, "disagree": 1}}, "HSE06-D3(BJ) against r²SCAN+rVV10": {"on_each_member's_sign": {"agree": 2, "disagree": 0}, "on_each_pair's_order": {"agree": 0, "disagree": 0, "too_close_to_tell": 1}, "mean_difference": -0.045, "mean_absolute_difference_as_percent_of_the_mean_size": 7.7, "mean_absolute_difference_in_changes_between_members_as_percent_of_their_mean_size": 71.4}, "rev-vdW-DF2 against r²SCAN+rVV10": {"on_each_member's_sign": {"agree": 2, "disagree": 0}, "on_each_pair's_order": {"agree": 0, "disagree": 0, "too_close_to_tell": 1}, "mean_difference": 0.02, "mean_absolute_difference_as_percent_of_the_mean_size": 6.8, "mean_absolute_difference_in_changes_between_members_as_percent_of_their_mean_size": 114.3}, "RPBE against r²SCAN+rVV10": {"on_each_member's_sign": {"agree": 2, "disagree": 0}, "on_each_pair's_order": {"agree": 0, "disagree": 1}, "mean_difference": 0.255, "mean_absolute_difference_as_percent_of_the_mean_size": 43.6, "mean_absolute_difference_in_changes_between_members_as_percent_of_their_mean_size": 157.1}}}, {"quantity": "the largest rise on the whole way from the reactants to the products, any desorption included, in eV", "methods_and_checks": ["Plane-wave PAW DFT on slabs in the DFT code, with no zero-point terms. A learned potential proposed the structures, r²SCAN+rVV10 converged them, and any other method is a single point on those. This sort of step missed our check against measurements. Against 3 measured activation energies of hydrides' and HCl's sticking on Si(001) and Ge(001), with zero-point terms added and the lowest of our mechanisms for each, r²SCAN+rVV10 was off by 0.33 eV on average (98% of their mean size), and too low in each. On the same structures the error was 0.26 eV (77%) in HSE06-D3(BJ), 0.21 eV (62%) in rev-vdW-DF2, 0.19 eV (57%) in RPBE. An apparent activation energy of sticking is only a rough measure of the saddle's energy from the gas. RPBE has no dispersion term, so can put a state that dispersion binds, as it does a large adsorbed molecule, far too high. The methods' agreement is therefore also counted without it."], "members": [{"member": "Ge, at whichever two nearby dimer atoms give the lowest path (bare Ge and bare Ge)", "note": "Its own record lists a doubt.", "r²SCAN+rVV10": 0.55, "HSE06-D3(BJ)": 0.53, "rev-vdW-DF2": 0.61, "RPBE": 1.0}, {"member": "Si, at whichever two nearby dimer atoms give the lowest path (bare Si and bare Si)", "note": "Its own record lists a doubt.", "r²SCAN+rVV10": 0.62, "HSE06-D3(BJ)": 0.55, "rev-vdW-DF2": 0.6, "RPBE": 0.82}], "agreement": {"margin": 0.03, "all methods but RPBE": {"on_each_member's_sign": {"agree": 2, "disagree": 0}, "on_each_pair's_order": {"agree": 0, "disagree": 0, "too_close_to_tell": 1}}, "all methods": {"on_each_member's_sign": {"agree": 2, "disagree": 0}, "on_each_pair's_order": {"agree": 0, "disagree": 1}}, "HSE06-D3(BJ) against r²SCAN+rVV10": {"on_each_member's_sign": {"agree": 2, "disagree": 0}, "on_each_pair's_order": {"agree": 0, "disagree": 0, "too_close_to_tell": 1}, "mean_difference": -0.045, "mean_absolute_difference_as_percent_of_the_mean_size": 7.7, "mean_absolute_difference_in_changes_between_members_as_percent_of_their_mean_size": 71.4}, "rev-vdW-DF2 against r²SCAN+rVV10": {"on_each_member's_sign": {"agree": 2, "disagree": 0}, "on_each_pair's_order": {"agree": 0, "disagree": 0, "too_close_to_tell": 1}, "mean_difference": 0.02, "mean_absolute_difference_as_percent_of_the_mean_size": 6.8, "mean_absolute_difference_in_changes_between_members_as_percent_of_their_mean_size": 114.3}, "RPBE against r²SCAN+rVV10": {"on_each_member's_sign": {"agree": 2, "disagree": 0}, "on_each_pair's_order": {"agree": 0, "disagree": 1}, "mean_difference": 0.325, "mean_absolute_difference_as_percent_of_the_mean_size": 55.6, "mean_absolute_difference_in_changes_between_members_as_percent_of_their_mean_size": 357.1}}}, {"quantity": "the saddle's energy from the gas, in eV", "methods_and_checks": ["Plane-wave PAW DFT on slabs in the DFT code, with no zero-point terms. A learned potential proposed the structures, r²SCAN+rVV10 converged them, and any other method is a single point on those. This sort of step missed our check against measurements. Against 3 measured activation energies of hydrides' and HCl's sticking on Si(001) and Ge(001), with zero-point terms added and the lowest of our mechanisms for each, r²SCAN+rVV10 was off by 0.33 eV on average (98% of their mean size), and too low in each. On the same structures the error was 0.26 eV (77%) in HSE06-D3(BJ), 0.21 eV (62%) in rev-vdW-DF2, 0.19 eV (57%) in RPBE. An apparent activation energy of sticking is only a rough measure of the saddle's energy from the gas. RPBE has no dispersion term, so can put a state that dispersion binds, as it does a large adsorbed molecule, far too high. The methods' agreement is therefore also counted without it."], "members": [{"member": "Ge, at whichever two nearby dimer atoms give the lowest path (bare Ge and bare Ge)", "note": "Its own record lists a doubt.", "r²SCAN+rVV10": -0.02, "HSE06-D3(BJ)": -0.21, "rev-vdW-DF2": 0.13, "RPBE": 1.0}, {"member": "Si, at whichever two nearby dimer atoms give the lowest path (bare Si and bare Si)", "note": "Its own record lists a doubt.", "r²SCAN+rVV10": -0.06, "HSE06-D3(BJ)": -0.32, "rev-vdW-DF2": -0.04, "RPBE": 0.84}], "agreement": {"margin": 0.03, "all methods but RPBE": {"on_each_member's_sign": {"agree": 1, "disagree": 1}, "on_each_pair's_order": {"agree": 1, "disagree": 0}}, "all methods": {"on_each_member's_sign": {"agree": 0, "disagree": 2}, "on_each_pair's_order": {"agree": 1, "disagree": 0}}, "HSE06-D3(BJ) against r²SCAN+rVV10": {"on_each_member's_sign": {"agree": 1, "disagree": 0, "too_close_to_tell": 1}, "on_each_pair's_order": {"agree": 1, "disagree": 0}, "mean_difference": -0.225, "mean_absolute_difference_as_percent_of_the_mean_size": 562.5, "mean_absolute_difference_in_changes_between_members_as_percent_of_their_mean_size": 175.0}, "rev-vdW-DF2 against r²SCAN+rVV10": {"on_each_member's_sign": {"agree": 1, "disagree": 0, "too_close_to_tell": 1}, "on_each_pair's_order": {"agree": 1, "disagree": 0}, "mean_difference": 0.085, "mean_absolute_difference_as_percent_of_the_mean_size": 212.5, "mean_absolute_difference_in_changes_between_members_as_percent_of_their_mean_size": 325.0}, "RPBE against r²SCAN+rVV10": {"on_each_member's_sign": {"agree": 0, "disagree": 1, "too_close_to_tell": 1}, "on_each_pair's_order": {"agree": 1, "disagree": 0}, "mean_difference": 0.96, "mean_absolute_difference_as_percent_of_the_mean_size": 2400.0, "mean_absolute_difference_in_changes_between_members_as_percent_of_their_mean_size": 300.0}}}, {"quantity": "the adsorption energy, in eV", "methods_and_checks": ["Plane-wave PAW DFT on slabs in the DFT code, with no zero-point terms. A learned potential proposed the structures, r²SCAN+rVV10 converged them, and any other method is a single point on those. This sort of step missed our check against measurements. Against 3 measured activation energies of hydrides' and HCl's sticking on Si(001) and Ge(001), with zero-point terms added and the lowest of our mechanisms for each, r²SCAN+rVV10 was off by 0.33 eV on average (98% of their mean size), and too low in each. On the same structures the error was 0.26 eV (77%) in HSE06-D3(BJ), 0.21 eV (62%) in rev-vdW-DF2, 0.19 eV (57%) in RPBE. An apparent activation energy of sticking is only a rough measure of the saddle's energy from the gas. RPBE has no dispersion term, so can put a state that dispersion binds, as it does a large adsorbed molecule, far too high. The methods' agreement is therefore also counted without it."], "members": [{"member": "Ge, at whichever two nearby dimer atoms give the lowest path (bare Ge and bare Ge)", "note": "Its own record lists a doubt.", "r²SCAN+rVV10": -0.57, "HSE06-D3(BJ)": -0.74, "rev-vdW-DF2": -0.49, "RPBE": 0.14}, {"member": "Si, at whichever two nearby dimer atoms give the lowest path (bare Si and bare Si)", "note": "Its own record lists a doubt.", "r²SCAN+rVV10": -0.68, "HSE06-D3(BJ)": -0.88, "rev-vdW-DF2": -0.65, "RPBE": 0.02}], "agreement": {"margin": 0.03, "all methods but RPBE": {"on_each_member's_sign": {"agree": 2, "disagree": 0}, "on_each_pair's_order": {"agree": 1, "disagree": 0}}, "all methods": {"on_each_member's_sign": {"agree": 0, "disagree": 1, "too_close_to_tell": 1}, "on_each_pair's_order": {"agree": 1, "disagree": 0}}, "HSE06-D3(BJ) against r²SCAN+rVV10": {"on_each_member's_sign": {"agree": 2, "disagree": 0}, "on_each_pair's_order": {"agree": 1, "disagree": 0}, "mean_difference": -0.185, "mean_absolute_difference_as_percent_of_the_mean_size": 29.6, "mean_absolute_difference_in_changes_between_members_as_percent_of_their_mean_size": 27.3}, "rev-vdW-DF2 against r²SCAN+rVV10": {"on_each_member's_sign": {"agree": 2, "disagree": 0}, "on_each_pair's_order": {"agree": 1, "disagree": 0}, "mean_difference": 0.055, "mean_absolute_difference_as_percent_of_the_mean_size": 8.8, "mean_absolute_difference_in_changes_between_members_as_percent_of_their_mean_size": 45.5}, "RPBE against r²SCAN+rVV10": {"on_each_member's_sign": {"agree": 0, "disagree": 1, "too_close_to_tell": 1}, "on_each_pair's_order": {"agree": 1, "disagree": 0}, "mean_difference": 0.705, "mean_absolute_difference_as_percent_of_the_mean_size": 112.8, "mean_absolute_difference_in_changes_between_members_as_percent_of_their_mean_size": 9.1}}}, {"quantity": "the reaction energy, in eV", "methods_and_checks": ["Plane-wave PAW DFT on slabs in the DFT code, with no zero-point terms. A learned potential proposed the structures, r²SCAN+rVV10 converged them, and any other method is a single point on those. This sort of step missed our check against measurements. Against 3 measured activation energies of hydrides' and HCl's sticking on Si(001) and Ge(001), with zero-point terms added and the lowest of our mechanisms for each, r²SCAN+rVV10 was off by 0.33 eV on average (98% of their mean size), and too low in each. On the same structures the error was 0.26 eV (77%) in HSE06-D3(BJ), 0.21 eV (62%) in rev-vdW-DF2, 0.19 eV (57%) in RPBE. An apparent activation energy of sticking is only a rough measure of the saddle's energy from the gas. RPBE has no dispersion term, so can put a state that dispersion binds, as it does a large adsorbed molecule, far too high. The methods' agreement is therefore also counted without it."], "members": [{"member": "Ge, at whichever two nearby dimer atoms give the lowest path (bare Ge and bare Ge)", "note": "Its own record lists a doubt.", "r²SCAN+rVV10": -1.96, "HSE06-D3(BJ)": -2.15, "rev-vdW-DF2": -1.6, "RPBE": -1.01}, {"member": "Si, at whichever two nearby dimer atoms give the lowest path (bare Si and bare Si)", "note": "Its own record lists a doubt.", "r²SCAN+rVV10": -2.54, "HSE06-D3(BJ)": -2.73, "rev-vdW-DF2": -2.32, "RPBE": -1.69}], "agreement": {"margin": 0.03, "all methods but RPBE": {"on_each_member's_sign": {"agree": 2, "disagree": 0}, "on_each_pair's_order": {"agree": 1, "disagree": 0}}, "all methods": {"on_each_member's_sign": {"agree": 2, "disagree": 0}, "on_each_pair's_order": {"agree": 1, "disagree": 0}}, "HSE06-D3(BJ) against r²SCAN+rVV10": {"on_each_member's_sign": {"agree": 2, "disagree": 0}, "on_each_pair's_order": {"agree": 1, "disagree": 0}, "mean_difference": -0.19, "mean_absolute_difference_as_percent_of_the_mean_size": 8.4, "mean_absolute_difference_in_changes_between_members_as_percent_of_their_mean_size": 0.0}, "rev-vdW-DF2 against r²SCAN+rVV10": {"on_each_member's_sign": {"agree": 2, "disagree": 0}, "on_each_pair's_order": {"agree": 1, "disagree": 0}, "mean_difference": 0.29, "mean_absolute_difference_as_percent_of_the_mean_size": 12.9, "mean_absolute_difference_in_changes_between_members_as_percent_of_their_mean_size": 24.1}, "RPBE against r²SCAN+rVV10": {"on_each_member's_sign": {"agree": 2, "disagree": 0}, "on_each_pair's_order": {"agree": 1, "disagree": 0}, "mean_difference": 0.9, "mean_absolute_difference_as_percent_of_the_mean_size": 40.0, "mean_absolute_difference_in_changes_between_members_as_percent_of_their_mean_size": 17.2}}}]}